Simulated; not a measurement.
{"formula": "CrMn5Fe2", "space_group": "I4/mmm", "property": "magnetic ground state among collinear orders", "method": {"name": "r²SCAN", "program": "dft", "known_error": "On metals of V to Ni other than oxides and halides in our tests, it told rightly whether a magnet has a net moment or is an antiferromagnet in 82 of 96, made strong magnets' net moments 14% too large on average, and gave moments to 13 of 22 that have no magnetic order. Its competing phases and elements may have used any of our builds. Put on one zero, their energies agreed within 0.13 meV per atom in nine of ten, but about one magnetic run in fifty ended in another state."}, "notes": ["The moments are spins alone, and a site's is that within a sphere whose radius is about 0.4 of its atom's shortest bond.", "A label such as Mn1 counts that element's sites, in the structure's order.", "Moments that are too large can reverse the polarisation's sign, as they do in iron.", "r²SCAN puts the magnetic metals Cr, Fe and Co too low in energy beside many of their compounds, so one that has been made can seem unstable, most of all where that element is among its competing phases.", "In our tests r²SCAN made most magnetic metals' net moments too large, a few by over half. A weak moment can be several times too large, and even a large one may not be real.", "r²SCAN's large moments on Mn made several metals' volumes over 5% too large in our tests."], "caution": "Some of these results are doubtful; see the notes after them.", "values": {"magnetic_order": "ferrimagnetic", "kind_of_order_is_decided_in_this_method": true, "net_moment_μB_per_formula_unit": 10.82, "magnetisation_T": 1.19, "site_moments_μB": {"Cr": -3.18, "Mn1": -3.77, "Mn2": 3.35, "Fe": 2.48}, "spin_polarisation_at_fermi_level_percent": -70, "list_of_orders": [{"order": "the ground state's order (spins opposed in all of the Cr–Mn2 pairs at 2.62 Å, all of the Mn1–Mn2 pairs at 2.62 Å, none of the Fe–Mn2 pairs at 2.62 Å and none of the Mn2–Mn2 pairs at 2.75 Å)", "energy_meV_per_magnetic_atom": 0}, {"order": "spins opposed in all of the Cr–Mn2 pairs at 2.62 Å, all of the Mn1–Mn2 pairs at 2.62 Å, half of the Fe–Mn2 pairs at 2.62 Å and none of the Mn2–Mn2 pairs at 2.75 Å", "energy_meV_per_magnetic_atom": 78}, {"order": "spins opposed in all of the Cr–Mn2 pairs at 2.62 Å, all of the Mn1–Mn2 pairs at 2.62 Å, all of the Fe–Mn2 pairs at 2.62 Å and none of the Mn2–Mn2 pairs at 2.75 Å (1.6 μB on Fe)", "energy_meV_per_magnetic_atom": 91}, {"order": "Cr opposed to Mn and Fe (spins opposed in all of the Cr–Mn2 pairs at 2.62 Å, none of the Mn1–Mn2 pairs at 2.62 Å, none of the Fe–Mn2 pairs at 2.62 Å and none of the Mn2–Mn2 pairs at 2.75 Å)", "energy_meV_per_magnetic_atom": 129}, {"order": "Cr and Fe opposed to Mn (spins opposed in all of the Cr–Mn2 pairs at 2.62 Å, none of the Mn1–Mn2 pairs at 2.62 Å, all of the Fe–Mn2 pairs at 2.62 Å and none of the Mn2–Mn2 pairs at 2.75 Å) (1.7 μB on Fe)", "energy_meV_per_magnetic_atom": 223}, {"order": "Cr and Fe opposed to Mn (spins opposed in all of the Cr–Mn2 pairs at 2.62 Å, none of the Mn1–Mn2 pairs at 2.62 Å, all of the Fe–Mn2 pairs at 2.62 Å and none of the Mn2–Mn2 pairs at 2.75 Å)", "energy_meV_per_magnetic_atom": 233}]}, "structure": {"cell": {"a": 5.502, "c": 6.993}, "sites": [["Cr", "2a", 0, 0, 0], ["Mn", "2b", 0, 0, 0.5], ["Mn", "8f", 0.25, 0.25, 0.25], ["Fe", "4c", 0, 0.5, 0]], "relaxed_in": "r²SCAN", "starting_structure": "a calculated one from the Alexandria database"}, "ground_state": {"method": "r²SCAN", "program": "dft", "energy_above_hull_meV_per_atom": 39}, "notes_on_the_results": {"notes": ["By their coarse meshes of k-points, the list's energies can be several meV off.", "The polarisation is averaged over about 0.1 eV, and is negative since it favours the minority spin.", "Spins are opposed in all of the Cr–Mn2 pairs at 2.62 Å and in none of the Fe–Mn2 pairs at 2.62 Å.", "This is the lowest state found from 48 collinear starts. The list's distances and energies, per Cr or Mn or Fe atom, are from rougher runs with fewer k-points, on the structure relaxed from parallel spins. Some spins of a parallel start turned over by themselves, so there is no relaxed parallel state to compare with. The list leaves out further states, from +98 up."]}}